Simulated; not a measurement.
{"material": "amorphous SiO₂/largely crystalline HfO₂ with an oxide layer of Pr, at 10.9×10¹⁴ cations/cm²", "family": "thinner and thicker dipole layers between amorphous silica and largely crystalline hafnia", "design": {"dopant": "Pr", "codopant": null, "share": 50, "cations": 12}, "added_cations_1e14_per_cm2": {"Pr": 10.88}, "method": "Learned potentials made this structure. NEP89 quenched the two films, and PET-MAD relaxed them, and then, with every mass set to 25 u, melted the middle of the stack at 5000 K, held it at 3200 K for 4.5 ps, cooled it to 1400 K in 9 ps and then to 100 K, and relaxed it. r²SCAN in our DFT code at 500 eV (PAW, Γ point, dipole correction) then relaxed it for up to 12 steps, towards 0.12 eV/Å. Atoms tagged 0 stayed where the potentials put them, and those tagged 2 moved as one body. The undoped stacks' and crystalline oxides' values were calculated beforehand in our DFT code, with the same PAW files. A threshold shift is the vacuum step of a blank, which is the same stack with a layer of HfO₂, less this stack's. The learned potential is poor for open 4f shells, so it melted La in place of Pr, and only the DFT relaxation tells the two apart. There Pr is trivalent, with its 4f electrons held in the core, so their levels are left out of the gap. The blank's layer has as many cations as this one. What HSE06 adds to the blank is taken from a blank with eight. No cell was tested for whether bonds still join the silica to the hafnia.", "check_against_measurements": "At this dose the method failed its check. With La, Al and Y, mean shifts from the blank were 0.37 V off, where predicting no shift gives 0.29, though the three came out in the measured order. From the stack with no layer, which wasn't the check's zero, they were 0.20 V off. The measured values were interpolated or scaled from other doses, and the other elements and quantities are unchecked at this one. No measured shift was compared for Pr.", "limits": "There is no silicon channel, gate metal or fixed charge, and the layer was put at the interface by hand. The potentials have no explicit long-range electrostatics. PET-MAD's energies favour large dipoles more than r²SCAN's do, so it probably exaggerates differences between layers. The slab's free faces can set its gap. The melt's height is fixed by an assumed volume for each oxide, which the added thickness mostly repeats.", "note": "This is one small glass. Its step scatters from glass to glass by 0.6 to 1.2 V, depending on the layer, so only the mean of many is a prediction. A state's shares are as our DFT code divides it among the atoms, and another division would give other shares.", "caution": "Some of these results are doubtful; see the notes after them.", "zero_of_the_shifts": "The blank only adds HfO₂ to HfO₂, which should shift nothing, yet its vacuum step lies 0.41 ± 0.05 V from that of the stack with no layer, for an unknown cause. So the zero of these shifts is unsure by about that much, and those from the blank were mostly more negative than the measured ones.", "threshold_shift_of_all_cells_V": {"mean": -0.858, "standard_error": 0.08, "cells": 127, "mean_from_the_stack_with_no_layer": -0.445}, "r2SCAN": {"vacuum_step_hafnia_less_silica_eV": -0.592, "slab_gap_eV": 4.308, "highest_filled_state_shares": {"O": 0.95, "Si": 0.0, "Hf": 0.02, "Pr": 0.03}, "lowest_empty_state_shares": {"O": 0.59, "Si": 0.07, "Hf": 0.1, "Pr": 0.24}, "threshold_shift_V": -1.212, "largest_force_left_eV_per_angstrom": 0.454, "dopants": {"Pr": {"effective_coordination_number": 5.48, "oxygen_bond_angstrom": 2.426, "share_of_its_oxygens_on_Si": 0.42, "share_of_its_oxygens_on_Hf": 0.44}}, "Si_O_Si_bridges": 41, "oxygens_on_one_Si": 14, "O_O_bonds": 0}, "structure_from_the_learned_potentials": {"cell_angstrom": [10.5, 10.5, 31.0], "elements": "O O Si O O O O Si O O O Si O O O Si O Si Si O O O O O O O Si O Si Si O O O Si O O Si O Si O Si O O O O Si O O Si O Si O O O O Si O O Si O O Si Si O O Si Si O Si Si O O O O Hf O O O O O O O O O Hf Hf O Hf Hf O O Hf O Hf O O O Hf O Hf Hf O O O O O O Hf Hf O O O Hf Hf O O Hf O Hf O O Hf O O O Hf O O O O Hf Hf O Hf O O O Hf O O O O Hf Hf O O O O O O O O Pr Pr O O O O O Pr Pr O Pr O O Pr Pr O Pr Pr Pr Pr O Pr", "tags": "100010011000011001001011001001101010111110011001111100111000010011110011221211122212221211122112112121212221221112121211222212211112221121112121111111111111111111111111111111", "positions_angstrom": [[6.42, 9.088, 10.005], [10.329, 9.98, 5.549], [3.38, 1.358, 6.252], [6.757, 5.049, 8.446], [0.826, 8.981, 9.83], [6.169, 8.656, 5.749], [4.841, 9.188, 7.931], [1.593, 5.909, 13.511], [1.343, 0.199, 11.608], [3.032, 5.545, 5.324], [8.821, 7.913, 5.625], [7.364, 7.682, 6.292], [7.902, 3.769, 6.477], [8.859, 6.432, 12.536], [2.979, 2.027, 10.451], [0.332, 0.782, 6.368], [10.494, 8.426, 7.658], [4.12, 2.094, 9.272], [10.331, 9.633, 8.747], [9.469, 2.91, 8.473], [9.284, 4.491, 10.703], [4.723, 3.605, 9.074], [4.641, 6.128, 10.015], [5.117, 0.837, 9.667], [10.488, 4.592, 6.769], [1.016, 7.548, 5.358], [10.21, 3.59, 9.739], [3.54, 8.05, 5.987], [9.413, 3.357, 6.913], [6.117, 3.641, 12.402], [6.442, 4.382, 10.993], [0.295, 0.471, 7.971], [0.365, 2.422, 10.597], [10.304, 8.426, 6.027], [8.495, 2.659, 15.178], [1.853, 0.997, 5.932], [8.92, 7.996, 12.058], [8.572, 7.756, 10.459], [1.627, 1.767, 11.35], [10.082, 0.553, 13.628], [0.66, 10.032, 12.966], [9.912, 2.078, 6.045], [6.963, 6.157, 5.989], [7.062, 0.016, 16.1], [0.874, 4.672, 9.257], [3.625, 4.202, 6.09], [1.872, 6.428, 7.49], [3.936, 9.057, 10.521], [7.791, 8.587, 9.298], [9.53, 7.473, 16.606], [5.596, 4.89, 9.654], [10.369, 8.665, 12.4], [3.558, 1.579, 7.859], [3.666, 2.724, 5.401], [9.988, 10.474, 17.557], [4.995, 9.705, 9.481], [7.742, 8.77, 12.819], [4.324, 0.111, 5.785], [2.386, 6.914, 6.006], [5.187, 4.408, 6.458], [7.48, 7.823, 7.892], [9.705, 5.139, 12.116], [4.714, 9.126, 6.33], [2.556, 3.998, 7.314], [8.645, 5.389, 15.334], [10.008, 6.175, 15.844], [8.313, 4.077, 14.458], [1.895, 9.74, 13.962], [6.7, 4.818, 6.835], [1.29, 4.928, 7.726], [0.778, 5.581, 12.085], [8.758, 9.871, 9.073], [6.422, 5.794, 25.612], [1.171, 8.548, 23.851], [1.894, 5.361, 17.898], [1.163, 5.82, 23.66], [2.744, 7.136, 21.335], [7.861, 2.258, 20.374], [2.867, 1.882, 21.825], [4.675, 8.55, 23.839], [4.674, 0.575, 23.654], [6.422, 0.544, 25.607], [6.445, 4.686, 21.943], [2.919, 5.796, 25.605], [9.924, 9.668, 24.149], [8.17, 1.831, 25.244], [2.892, 4.673, 21.984], [8.17, 7.08, 25.241], [4.519, 0.664, 21.548], [2.851, 0.697, 18.84], [2.117, 4.596, 14.259], [4.671, 1.833, 25.238], [4.67, 3.299, 23.849], [3.013, 3.376, 20.401], [4.907, 2.372, 20.518], [9.921, 8.233, 25.676], [3.179, 6.038, 16.538], [9.824, 3.353, 20.295], [6.419, 8.235, 25.663], [4.637, 6.205, 21.432], [4.671, 7.085, 25.233], [1.18, 2.305, 20.105], [6.419, 2.985, 25.673], [1.529, 7.3, 18.401], [1.167, 3.296, 23.848], [9.918, 5.791, 25.612], [8.177, 8.545, 23.851], [8.37, 0.593, 21.575], [9.916, 4.415, 24.141], [9.918, 2.983, 25.669], [6.694, 7.291, 21.577], [9.881, 7.072, 21.01], [8.214, 5.964, 21.566], [2.918, 4.416, 24.141], [9.936, 9.92, 22.089], [2.925, 8.235, 25.662], [0.932, 1.165, 18.298], [9.925, 0.543, 25.62], [1.094, 6.076, 21.531], [5.063, 10.186, 19.827], [2.919, 2.984, 25.668], [2.924, 9.668, 24.137], [8.177, 0.569, 23.663], [4.672, 5.82, 23.656], [2.913, 3.619, 18.309], [1.17, 1.832, 25.24], [2.926, 0.544, 25.605], [5.077, 7.226, 14.713], [6.895, 4.389, 13.697], [6.448, 10.171, 21.994], [6.376, 3.673, 19.933], [6.421, 4.416, 24.143], [8.168, 3.292, 23.849], [1.168, 7.082, 25.24], [9.908, 4.65, 22.019], [9.871, 2.601, 18.389], [8.169, 5.819, 23.659], [1.147, 0.696, 21.531], [4.63, 4.852, 19.988], [4.215, 9.263, 16.906], [1.167, 0.573, 23.659], [9.933, 1.92, 21.734], [6.428, 9.668, 24.138], [6.452, 8.775, 20.175], [1.109, 4.858, 19.912], [6.246, 2.889, 18.095], [5.383, 9.964, 13.541], [8.136, 10.07, 19.867], [4.567, 3.803, 12.773], [1.906, 2.341, 12.819], [8.21, 4.803, 19.907], [9.505, 4.03, 13.287], [8.036, 1.282, 17.857], [2.826, 8.2, 15.523], [0.525, 6.615, 14.573], [7.271, 8.076, 18.493], [0.363, 5.038, 16.665], [2.722, 6.963, 13.0], [1.76, 1.57, 16.501], [4.373, 4.747, 14.985], [4.254, 1.53, 17.382], [2.932, 9.89, 21.89], [0.695, 2.526, 14.844], [0.81, 10.103, 19.834], [4.325, 2.411, 15.214], [6.34, 8.378, 16.442], [7.656, 0.501, 13.932], [6.489, 2.071, 12.537], [2.994, 8.849, 19.466], [2.299, 7.438, 10.439], [5.432, 8.021, 12.571], [9.769, 8.444, 18.765], [4.848, 7.539, 19.915], [4.126, 1.382, 13.245]]}, "structure_after_r2SCAN": {"cell_angstrom": [10.5, 10.5, 31.0], "elements": "O O Si O O O O Si O O O Si O O O Si O Si Si O O O O O O O Si O Si Si O O O Si O O Si O Si O Si O O O O Si O O Si O Si O O O O Si O O Si O O Si Si O O Si Si O Si Si O O O O Hf O O O O O O O O O Hf Hf O Hf Hf O O Hf O Hf O O O Hf O Hf Hf O O O O O O Hf Hf O O O Hf Hf O O Hf O Hf O O Hf O O O Hf O O O O Hf Hf O Hf O O O Hf O O O O Hf Hf O O O O O O O O Pr Pr O O O O O Pr Pr O Pr O O Pr Pr O Pr Pr Pr Pr O Pr", "tags": "100010011000011001001011001001101010111110011001111100111000010011110011221211122212221211122112112121212221221112121211222212211112221121112121111111111111111111111111111111", "positions_angstrom": [[6.408, 9.095, 9.991], [10.329, 9.98, 5.549], [3.38, 1.358, 6.252], [6.757, 5.049, 8.446], [0.81, 8.942, 9.813], [6.169, 8.656, 5.749], [4.841, 9.188, 7.931], [1.705, 6.047, 13.446], [1.28, 0.24, 11.493], [3.032, 5.545, 5.324], [8.821, 7.913, 5.625], [7.364, 7.682, 6.292], [7.902, 3.769, 6.477], [8.927, 6.483, 12.521], [2.997, 2.047, 10.438], [0.332, 0.782, 6.368], [10.494, 8.426, 7.658], [4.135, 2.099, 9.263], [10.331, 9.633, 8.747], [9.469, 2.91, 8.473], [9.311, 4.579, 10.681], [4.723, 3.605, 9.074], [4.542, 6.161, 9.878], [5.127, 0.839, 9.642], [10.488, 4.592, 6.769], [1.016, 7.548, 5.358], [10.196, 3.628, 9.73], [3.54, 8.05, 5.987], [9.413, 3.357, 6.913], [6.135, 3.793, 12.301], [6.456, 4.577, 10.924], [0.295, 0.471, 7.971], [0.351, 2.46, 10.574], [10.304, 8.426, 6.027], [8.589, 2.774, 15.058], [1.853, 0.997, 5.932], [8.868, 8.034, 12.026], [8.515, 7.739, 10.444], [1.619, 1.796, 11.288], [9.81, 0.667, 13.295], [0.478, 10.138, 12.8], [9.912, 2.078, 6.045], [6.963, 6.157, 5.989], [7.085, 0.278, 16.013], [0.884, 4.684, 9.248], [3.625, 4.202, 6.09], [1.872, 6.428, 7.49], [3.923, 9.06, 10.497], [7.78, 8.596, 9.287], [9.277, 8.017, 15.953], [5.553, 4.943, 9.604], [10.305, 8.726, 12.308], [3.558, 1.579, 7.859], [3.666, 2.724, 5.401], [10.468, 11.294, 16.731], [4.983, 9.712, 9.474], [7.693, 8.847, 12.758], [4.324, 0.111, 5.785], [2.386, 6.914, 6.006], [5.187, 4.408, 6.458], [7.48, 7.823, 7.892], [9.826, 5.234, 12.066], [4.714, 9.126, 6.33], [2.556, 3.998, 7.314], [8.69, 5.551, 15.178], [9.916, 6.609, 15.53], [8.441, 4.206, 14.332], [1.575, 10.085, 13.992], [6.7, 4.818, 6.835], [1.29, 4.928, 7.726], [0.897, 5.703, 11.981], [8.753, 9.873, 9.061], [6.701, 6.392, 24.992], [1.451, 9.146, 23.232], [1.975, 5.946, 17.491], [1.443, 6.418, 23.04], [2.976, 7.682, 20.611], [8.219, 2.838, 19.716], [3.202, 2.466, 21.373], [4.955, 9.148, 23.22], [4.953, 1.173, 23.035], [6.701, 1.142, 24.988], [6.693, 5.306, 21.303], [3.198, 6.393, 24.986], [10.204, 10.266, 23.529], [8.449, 2.429, 24.625], [3.214, 5.24, 21.319], [8.45, 7.678, 24.622], [4.789, 1.215, 20.909], [3.381, 1.657, 18.848], [2.205, 4.742, 14.208], [4.951, 2.431, 24.618], [4.95, 3.896, 23.229], [3.446, 3.801, 19.797], [5.391, 2.981, 20.199], [10.201, 8.831, 25.057], [3.3, 6.499, 16.136], [10.107, 3.992, 19.732], [6.699, 8.833, 25.044], [4.901, 6.685, 20.803], [4.951, 7.683, 24.613], [1.474, 3.044, 19.714], [6.699, 3.583, 25.053], [1.734, 8.124, 17.621], [1.447, 3.894, 23.229], [10.198, 6.389, 24.992], [8.457, 9.143, 23.232], [8.682, 1.194, 20.966], [10.196, 5.013, 23.522], [10.197, 3.581, 25.05], [6.933, 7.885, 21.113], [10.122, 7.751, 20.414], [8.475, 6.606, 20.942], [3.197, 5.014, 23.522], [10.245, 10.532, 21.45], [3.204, 8.832, 25.043], [1.479, 1.934, 17.862], [10.204, 1.14, 25.001], [1.291, 6.727, 20.963], [5.405, 10.69, 19.187], [3.198, 3.582, 25.049], [3.204, 10.265, 23.518], [8.456, 1.167, 23.044], [4.952, 6.418, 23.036], [2.847, 4.137, 17.79], [1.449, 2.429, 24.621], [3.205, 1.141, 24.986], [5.527, 7.137, 14.525], [7.043, 4.429, 13.54], [6.748, 10.747, 21.374], [6.703, 4.239, 19.333], [6.701, 5.014, 23.523], [8.447, 3.89, 23.229], [1.448, 7.68, 24.621], [10.146, 5.295, 21.435], [10.31, 3.195, 17.836], [8.448, 6.417, 23.04], [1.465, 1.36, 20.971], [4.912, 5.353, 19.288], [4.378, 9.577, 16.685], [1.446, 1.171, 23.04], [10.195, 2.536, 21.186], [6.707, 10.266, 23.518], [6.778, 9.301, 19.681], [1.143, 5.599, 19.354], [6.464, 3.318, 17.582], [5.238, 10.088, 13.461], [8.462, 10.661, 19.214], [4.598, 4.062, 12.678], [1.889, 2.37, 12.757], [8.476, 5.398, 19.313], [9.698, 4.117, 13.245], [8.391, 1.882, 17.368], [2.792, 8.615, 15.394], [0.569, 6.843, 14.346], [7.721, 8.367, 18.207], [0.244, 5.799, 16.655], [2.818, 7.139, 12.892], [2.482, 1.748, 16.125], [4.497, 4.921, 14.917], [4.852, 1.446, 16.954], [3.181, 10.441, 21.283], [0.603, 2.142, 14.721], [1.148, 10.826, 19.139], [5.002, 2.575, 14.969], [6.538, 8.505, 16.217], [7.467, 0.655, 13.747], [6.39, 2.19, 12.288], [3.28, 9.417, 18.997], [2.348, 7.37, 10.403], [5.412, 8.082, 12.489], [10.026, 9.146, 18.053], [5.171, 8.063, 19.34], [4.122, 1.655, 13.164]]}, "notes_on_the_results": {"known_limit": "Where our DFT code holds a lanthanide's 4f shell in the core, it uses pslibrary's PAW files with an added f projector. That projector was set by agreement with VASP, so a repeat in VASP isn't wholly independent. "}, "run_times": ["melt and quench of 2 cells with the learned potential PET-MAD, 64 runs (174 atoms): 2,315 to 6,805 s each on 4 vCPUs (AMD EPYC, Intel Xeon).", "r²SCAN relaxation in our DFT code, 128 runs (174 atoms): 188 to 1,014 s each on 16 vCPUs (AMD EPYC, Intel Xeon).", "HSE06 single point in our DFT code, 4 runs (174 atoms): 614 to 946 s each on 16 vCPUs (AMD EPYC, Intel Xeon)."]}